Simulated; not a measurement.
{"formula": "YGa6", "space_group": "P4/nbm", "property": "Seebeck coefficient against doping and temperature", "of": {"carriers": "holes"}, "method": {"name": "Boltzmann equation at a constant relaxation time, on HSE06's bands with spin–orbit coupling, as our own script fitted them to its levels and r²SCAN's", "program": "The DFT code and BoltzTraP2 26.3.1", "known_error": "In our tests on five undoped semimetals at 300 K, it had the wrong sign in two, and missed the measured coefficients by 8 to 79 μV/K, while it gave another, Fe₂VAl, a false gap of about 1 eV. In later tests with the DFT code on ScAs and WSi₂, whose bands overlap by over 1 eV, it had the right signs, and missed their small coefficients by up to 7 μV/K. Our only test on a doped crystal whose bands overlap by over 0.1 eV in r²SCAN was Cu₃SbSe₄, which is really a semiconductor, and there it missed measured coefficients by up to 370 μV/K."}, "notes": ["Each mass is that of one parabolic band with as many holes and the same conductivity or Seebeck coefficient. Those are of the holes alone, and count the undoped crystal's own among them.", "The values without an axis are for grains of all orientations side by side.", "While one sign of carrier conducts, the coefficient depends on how the relaxation time changes with energy, and not on its length. The second set of values has scattering in proportion to the density of states, which in doped crystals missed measurements by more, nearly always falling short, and sometimes had the wrong sign. Among undoped semimetals it had the measured sign in CoSi, NbP, NbAs, TaAs and ScAs, but on r²SCAN's bands not in Fe₂VAl.", "Doping only moves the Fermi level in the static crystal's bands, which is crude at 10²¹ per cm³. Phonon drag and polarons are left out, and whether the crystal can be so doped or so heated isn't calculated."], "caution": "Some of these results are doubtful; see the notes after them.", "values": {"seebeck_coefficient_microvolt_per_K": null}, "structure": {"origin_choice": 2, "cell": {"a": 5.933, "c": 7.505}, "sites": [["Y", "2c", 0.75, 0.25, 0], ["Ga", "4g", 0.25, 0.25, 0.1616], ["Ga", "8m", 0.064, 0.936, 0.3499]], "relaxed_in": "r²SCAN", "starting_structure": "a measured one from the Crystallography Open Database"}, "ground_state": {"method": "r²SCAN", "program": "dft", "energy_above_hull_meV_per_atom": 0, "magnetic_order": "none"}, "notes_on_the_results": {"notes": ["The interpolation misses further points by about 23 meV, which is more than our check allows. So the figures are only a guide, and aren't counted as this crystal's values.", "The bands are r²SCAN's, corrected by a fit to HSE06's own levels at 48 k-points. Near the edges the fit misses a point that is left out of it by about 19 meV, on average.", "The bands have an overlap of 1.38 eV, against an overlap of 1.27 eV in r²SCAN with spin–orbit coupling. A narrow gap or an overlap can change much with the method, and these results with it. HSE06 was made self-consistent on a thin k-mesh, which can widen a narrow gap by about 0.05 eV.", "Within 0.3 eV of their top, the valence bands have maxima at a point near k = (0.5, 0.33, 0) (4 valleys), at a point near k = (0.27, 0, 0.5) (4 valleys, 0.05 eV lower) and at a point near k = (0.5, 0.5, 0.08) (2 valleys, 0.10 eV lower). Here k is in the reciprocal axes of the conventional cell. Valleys with a barrier of under 15 meV between them count as one.", "BoltzTraP2 interpolated the bands from 628 k-points that symmetry leaves distinct, and misses further points in and around the overlap by about 23 meV.", "If the real crystal has a gap, even HSE06 may leave it too narrow or closed, since the structure was relaxed without one, which can move the bonds that set it.", "The undoped crystal's own electrons and holes change the coefficient by 10 μV/K or more up to 10²¹ per cm³ at 300 K, up to 10²¹ at 600 K and up to 10²¹ at 900 K, and the second set's often at heavier doping and lower temperature too. Those values, of which some even have their sign reversed, hang on the overlap, and on giving electrons and holes the same relaxation time.", "The undoped values hang on the overlap, and the coefficient above all on the assumption that electrons and holes have the same relaxation time. At 300 K the two sets disagree even in its sign, so the bands alone don't settle it.", "The highest power factor is sought among the dopings of 10¹⁷ to 10²¹ per cm³ that give the coefficient the carriers' own sign, and leave the Fermi level within 0.5 eV of the overlap. At 600 and 900 K it is still rising at one of those limits. At 300, 600 and 900 K its coefficient is under 100 μV/K in size, so the carriers' own conduction of heat would leave a poor thermoelectric."]}, "run_times": {"this_property": ["r²SCAN+SOC single point with band energies, 15 runs (14 atoms, 192 k-points): from 15 s (bands at 6 k-points) to 43 s (bands at 69 k-points) on 16 vCPUs (AMD EPYC), summing to 8.0 min.", "Gaussian-process model of a hybrid's correction to the bands, 4 runs: 1 s each on 4 vCPUs (Intel Xeon), summing to 4 s.", "HSE06+SOC single point with band energies, 7 runs (14 atoms, 3×3×3 k-mesh, bands at 6 k-points, light settings): 3.3 to 4.7 min each on 32 vCPUs (AMD EPYC), summing to 28 min.", "BoltzTraP2, band interpolation and Boltzmann transport (14 atoms, 16 bands, 628 irreducible k-points): 11 s on 4 vCPUs (Intel Xeon).", "BoltzTraP2, band interpolation and search for valleys (14 atoms, 16 bands, 628 irreducible k-points): 8 s on 4 vCPUs (Intel Xeon).", "Together these used 17 vCPU-hours."]}}